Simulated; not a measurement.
{"material": "amorphous SiO₂/largely crystalline HfO₂ with an oxide layer of 50% Gd and 50% Yb", "family": "dipole layers between amorphous silica and largely crystalline hafnia", "design": {"dopant": "Gd", "codopant": "Yb", "share": 50}, "added_cations_1e14_per_cm2": {"Gd": 3.63, "Yb": 3.63}, "method": "Learned potentials made this structure. NEP89 quenched the two films, and PET-MAD relaxed them, and then, with every mass set to 25 u, melted the middle of the stack at 5000 K, held it at 3200 K for 4.5 ps, cooled it to 1400 K in 9 ps and then to 100 K, and relaxed it. r²SCAN in VASP at 420 eV (PAW, Γ point, dipole correction) then relaxed it for up to 12 steps, towards 0.12 eV/Å. Atoms tagged 0 stayed where the potentials put them, and those tagged 2 moved as one body. A threshold shift is the vacuum step of a blank, which is the same stack with a layer of HfO₂, less this stack's. The learned potential is poor for open 4f shells, so it melted Y in place of Gd, and only the DFT relaxation tells the two apart. There Gd is trivalent, with its 4f electrons held in the core, so their levels are left out of the gap. The learned potential is poor for open 4f shells, so it melted Lu in place of Yb, and only the DFT relaxation tells the two apart. There Yb is trivalent, with its 4f electrons held in the core, so their levels are left out of the gap. Our DFT code has no PAW file of Eu, Gd or Yb with 4f in the core, so VASP calculated these cells. The undoped ones are our DFT code's.", "check_against_measurements": "This method missed its check: for six elements, differences between mean shifts were 0.32 V off, where 0.25 was allowed and predicting no change gives 0.44. That supports a large change's direction, and not its size. The other quantities are unchecked. Measured with Gd alone, in other stacks: about −0.35 V from a cap of unknown dose, though +0.11 V without the gate's silicon overlayer (Caraveo-Frescas et al., Applied Physics Letters, 2012). No measured shift was compared for Yb.", "limits": "There is no silicon channel, gate metal or fixed charge, and the layer was put at the interface by hand. The potentials have no explicit long-range electrostatics. PET-MAD's energies favour large dipoles more than r²SCAN's do, so it probably exaggerates differences between layers. The slab's free faces can set its gap. The melt's height is fixed by an assumed volume for each oxide, which the added thickness mostly repeats.", "note": "This is one small glass. Its step scatters from glass to glass by 0.6 to 1.2 V, depending on the layer, so only the mean of many is a prediction. A state's shares are of its weight inside VASP's PAW spheres, and another division would give other shares.", "zero_of_the_shifts": "The blank only adds HfO₂ to HfO₂, which should shift nothing, yet its vacuum step lies 0.26 ± 0.05 V from that of the stack with no layer, for an unknown cause. So the zero of these shifts is unsure by about that much, and those from the blank were mostly more negative than the measured ones.", "threshold_shift_of_all_cells_V": {"mean": -0.424, "standard_error": 0.083, "cells": 128, "mean_from_the_stack_with_no_layer": -0.159}, "r2SCAN": {"vacuum_step_hafnia_less_silica_eV": -1.148, "slab_gap_eV": 3.848, "highest_filled_state_shares": {"O": 0.95, "Si": 0.01, "Hf": 0.03, "Gd": 0.01, "Yb": 0.0}, "lowest_empty_state_shares": {"O": 0.15, "Si": 0.0, "Hf": 0.85, "Gd": 0.0, "Yb": 0.0}, "threshold_shift_V": -0.693, "largest_force_left_eV_per_angstrom": 0.196, "dopants": {"Gd": {"effective_coordination_number": 5.18, "oxygen_bond_angstrom": 2.291, "share_of_its_oxygens_on_Si": 0.64, "share_of_its_oxygens_on_Hf": 0.41}, "Yb": {"effective_coordination_number": 5.35, "oxygen_bond_angstrom": 2.182, "share_of_its_oxygens_on_Si": 0.5, "share_of_its_oxygens_on_Hf": 0.55}}, "Si_O_Si_bridges": 40, "oxygens_on_one_Si": 16, "O_O_bonds": 0}, "structure_from_the_learned_potentials": {"cell_angstrom": [10.5, 10.5, 29.0], "elements": "O Si O Si O O Si Si O Si O Si O O O O Si O O O O Si Si O O O Si O O O O O Si O O O O Si O O O O Si O O Si Si Si O O O Si O O Si O O O O O O Si Si O O O O O Si Si Si Si O Hf O O Hf O O O Hf Hf O O O Hf O Hf O Hf O O Hf O O O O Hf O O O O O Hf Hf O O Hf Hf O O Hf Hf O Hf O O Hf O O O O O O O O Hf O Hf O Hf O O O O O O Hf O O O Hf Hf Hf O O O O Gd O Yb Gd Yb O O O O O O Yb Gd O Gd Yb", "tags": "00111000011111000101011110011001010101110110101111110011011000000000001111222222211212111121222212111111212122222222212111122221112212121111211111111111111111111111", "positions_angstrom": [[10.264, 2.8, 5.306], [2.263, 7.018, 6.85], [7.623, 6.675, 12.405], [8.577, 0.279, 11.153], [3.196, 10.01, 12.193], [3.798, 2.827, 8.095], [10.419, 5.594, 7.345], [8.931, 3.667, 5.814], [3.517, 6.931, 5.847], [4.918, 8.569, 15.3], [5.832, 2.358, 9.512], [4.387, 3.466, 9.483], [7.791, 4.234, 11.448], [4.782, 0.125, 10.404], [2.628, 7.058, 8.43], [5.298, 7.05, 7.671], [6.586, 6.3, 8.263], [0.522, 2.971, 15.979], [7.691, 7.498, 8.328], [9.053, 6.597, 10.427], [1.378, 5.684, 6.667], [0.261, 9.693, 9.778], [5.827, 5.449, 14.987], [9.143, 2.731, 9.853], [10.107, 0.496, 10.572], [4.754, 1.205, 6.153], [3.985, 2.627, 6.49], [7.406, 0.272, 10.032], [2.415, 4.499, 13.576], [5.816, 10.239, 8.124], [1.142, 0.468, 5.936], [5.616, 8.962, 12.264], [9.658, 3.0, 8.376], [2.429, 1.256, 14.294], [2.437, 2.69, 5.942], [2.649, 6.086, 11.254], [10.167, 6.987, 8.122], [7.691, 5.847, 11.067], [4.148, 5.132, 9.318], [5.62, 4.337, 13.73], [7.506, 3.908, 5.028], [4.749, 1.462, 13.434], [5.959, 0.665, 9.455], [3.308, 9.922, 7.246], [9.3, 9.098, 9.309], [5.055, 7.336, 6.083], [3.548, 0.295, 13.58], [9.069, 7.562, 9.082], [6.611, 5.815, 9.84], [8.083, 1.71, 11.939], [0.772, 8.631, 10.865], [3.375, 6.568, 9.844], [1.452, 8.335, 6.342], [1.031, 9.946, 8.342], [4.4, 9.293, 11.305], [4.065, 3.225, 11.026], [5.306, 8.948, 5.86], [4.072, 7.975, 10.353], [2.443, 7.105, 13.938], [5.923, 6.235, 5.218], [10.247, 4.506, 8.528], [1.723, 9.815, 6.92], [6.281, 4.722, 5.789], [6.855, 5.044, 7.278], [4.933, 3.802, 5.861], [8.547, 2.899, 7.197], [9.44, 5.187, 6.124], [0.447, 2.175, 7.79], [0.943, 2.064, 6.221], [4.836, 10.209, 6.818], [2.132, 5.979, 12.818], [8.956, 3.04, 11.435], [2.301, 5.116, 18.068], [0.626, 9.152, 18.577], [0.587, 6.385, 23.909], [0.582, 8.827, 23.97], [9.336, 2.439, 23.547], [2.332, 6.434, 21.95], [4.082, 6.384, 23.907], [2.334, 1.187, 21.966], [2.332, 7.68, 23.539], [4.279, 3.851, 17.905], [7.366, 5.471, 15.538], [9.333, 9.159, 22.157], [9.21, 5.234, 17.996], [5.835, 2.439, 23.548], [4.086, 0.011, 20.278], [5.789, 1.408, 19.716], [3.462, 2.559, 16.563], [2.195, 6.313, 19.792], [5.83, 6.438, 21.949], [0.314, 5.641, 15.893], [0.586, 5.022, 22.432], [2.333, 3.905, 22.15], [7.584, 8.827, 23.972], [0.584, 3.584, 23.966], [7.482, 10.458, 20.29], [9.333, 7.683, 23.54], [7.498, 2.414, 20.105], [3.791, 9.56, 14.627], [7.825, 7.673, 19.861], [5.449, 8.138, 19.235], [4.043, 2.627, 19.706], [9.475, 6.516, 19.708], [4.084, 10.273, 22.448], [1.531, 2.532, 18.545], [9.336, 6.435, 21.953], [0.45, 4.036, 17.68], [7.585, 10.275, 22.45], [5.835, 3.909, 22.153], [7.585, 1.142, 23.925], [2.334, 2.437, 23.548], [0.584, 10.274, 22.449], [9.337, 3.905, 22.148], [7.587, 5.021, 22.429], [0.587, 1.14, 23.925], [4.082, 8.825, 23.968], [9.159, 1.192, 19.81], [4.085, 1.139, 23.924], [5.79, 10.459, 18.205], [4.057, 5.591, 20.287], [9.24, 10.134, 18.441], [9.484, 2.662, 18.471], [5.835, 9.163, 22.16], [7.587, 3.584, 23.963], [5.834, 1.191, 21.966], [5.833, 7.681, 23.539], [0.582, 0.254, 20.23], [7.371, 9.134, 18.559], [2.517, 7.959, 18.666], [4.083, 5.021, 22.431], [2.333, 9.16, 22.157], [7.696, 5.198, 20.302], [9.335, 1.186, 21.967], [10.185, 7.503, 17.841], [7.582, 6.386, 23.903], [5.914, 2.632, 18.03], [2.431, 1.39, 19.862], [0.546, 5.136, 20.191], [7.628, 7.887, 17.096], [4.083, 3.582, 23.964], [8.921, 6.694, 16.213], [4.086, 9.299, 18.431], [6.008, 6.376, 19.884], [4.098, 8.216, 16.661], [5.828, 5.187, 18.338], [1.11, 9.369, 16.561], [0.488, 5.926, 12.755], [1.743, 1.146, 16.401], [2.45, 0.084, 18.306], [0.369, 4.206, 14.18], [7.193, 8.506, 13.593], [7.61, 3.851, 18.558], [9.219, 7.679, 14.486], [5.401, 7.056, 14.647], [6.261, 9.403, 15.294], [10.092, 3.298, 12.468], [4.674, 4.795, 15.976], [8.612, 9.551, 12.19], [3.812, 3.205, 14.585], [1.887, 7.395, 16.042], [0.532, 7.769, 20.162], [5.85, 2.775, 12.088], [9.963, 7.704, 12.318]]}, "structure_after_r2SCAN": {"cell_angstrom": [10.5, 10.5, 29.0], "elements": "O Si O Si O O Si Si O Si O Si O O O O Si O O O O Si Si O O O Si O O O O O Si O O O O Si O O O O Si O O Si Si Si O O O Si O O Si O O O O O O Si Si O O O O O Si Si Si Si O Hf O O Hf O O O Hf Hf O O O Hf O Hf O Hf O O Hf O O O O Hf O O O O O Hf Hf O O Hf Hf O O Hf Hf O Hf O O Hf O O O O O O O O Hf O Hf O Hf O O O O O O Hf O O O Hf Hf Hf O O O O Gd O Yb Gd Yb O O O O O O Yb Gd O Gd Yb", "tags": "00111000011111000101011110011001010101110110101111110011011000000000001111222222211212111121222212111111212122222222212111122221112212121111211111111111111111111111", "positions_angstrom": [[10.264, 2.8, 5.306], [2.263, 7.018, 6.85], [7.525, 6.663, 12.401], [8.607, 0.24, 11.139], [3.126, 9.962, 11.888], [3.798, 2.827, 8.095], [10.419, 5.594, 7.345], [8.931, 3.667, 5.814], [3.517, 6.931, 5.847], [4.527, 8.502, 14.924], [5.867, 2.374, 9.461], [4.403, 3.469, 9.449], [7.874, 4.23, 11.457], [4.954, 0.14, 10.45], [2.628, 7.058, 8.43], [5.298, 7.05, 7.671], [6.586, 6.3, 8.263], [0.197, 2.766, 15.624], [7.691, 7.498, 8.328], [9.022, 6.622, 10.434], [1.378, 5.684, 6.667], [0.288, 9.683, 9.778], [5.578, 5.406, 14.692], [9.017, 2.653, 9.764], [10.146, 0.478, 10.593], [4.754, 1.205, 6.153], [3.985, 2.627, 6.49], [7.499, 0.291, 9.954], [2.346, 4.52, 13.384], [5.816, 10.239, 8.124], [1.142, 0.468, 5.936], [5.535, 8.928, 12.335], [9.658, 3.0, 8.376], [2.199, 1.33, 13.812], [2.437, 2.69, 5.942], [2.66, 6.077, 11.112], [10.167, 6.987, 8.122], [7.68, 5.837, 11.076], [4.215, 5.127, 9.262], [5.468, 4.278, 13.458], [7.506, 3.908, 5.028], [4.629, 1.367, 13.26], [6.044, 0.689, 9.415], [3.308, 9.922, 7.246], [9.317, 9.098, 9.318], [5.055, 7.336, 6.083], [3.351, 0.301, 13.263], [9.068, 7.565, 9.083], [6.629, 5.776, 9.827], [8.093, 1.671, 11.922], [0.809, 8.597, 10.825], [3.446, 6.559, 9.768], [1.452, 8.335, 6.342], [1.031, 9.946, 8.342], [4.462, 9.254, 11.217], [4.031, 3.177, 10.962], [5.306, 8.948, 5.86], [4.213, 7.941, 10.248], [2.146, 7.155, 13.651], [5.923, 6.235, 5.218], [10.247, 4.506, 8.528], [1.723, 9.815, 6.92], [6.281, 4.722, 5.789], [6.855, 5.044, 7.278], [4.933, 3.802, 5.861], [8.547, 2.899, 7.197], [9.44, 5.187, 6.124], [0.447, 2.175, 7.79], [0.943, 2.064, 6.221], [4.836, 10.209, 6.818], [1.999, 5.943, 12.591], [8.947, 2.978, 11.335], [1.98, 5.06, 17.608], [0.31, 9.055, 18.183], [0.254, 6.232, 23.405], [0.249, 8.674, 23.467], [9.004, 2.286, 23.044], [2.0, 6.281, 21.447], [3.75, 6.231, 23.404], [2.001, 1.034, 21.463], [2.0, 7.527, 23.036], [3.96, 3.78, 17.553], [7.113, 5.424, 15.24], [9.0, 9.006, 21.654], [8.891, 5.096, 17.601], [5.503, 2.286, 23.044], [3.772, -0.144, 19.816], [5.469, 1.268, 19.25], [3.134, 2.514, 16.21], [1.871, 6.198, 19.324], [5.498, 6.285, 21.446], [0.048, 5.378, 15.582], [0.253, 4.869, 21.929], [2.001, 3.752, 21.647], [7.252, 8.674, 23.469], [0.252, 3.431, 23.463], [7.152, 10.287, 19.783], [9.001, 7.53, 23.037], [7.181, 2.247, 19.638], [3.408, 9.611, 14.383], [7.513, 7.505, 19.222], [5.17, 8.004, 18.669], [3.744, 2.485, 19.29], [9.17, 6.385, 19.29], [3.751, 10.121, 21.945], [1.233, 2.485, 18.206], [9.004, 6.282, 21.45], [0.13, 3.88, 17.288], [7.252, 10.122, 21.947], [5.503, 3.757, 21.65], [7.252, 0.989, 23.422], [2.002, 2.284, 23.045], [0.251, 10.121, 21.946], [9.005, 3.752, 21.645], [7.255, 4.868, 21.926], [0.255, 0.987, 23.421], [3.749, 8.672, 23.465], [8.823, 1.032, 19.333], [3.752, 0.986, 23.42], [5.451, 10.358, 17.744], [3.73, 5.437, 19.772], [8.921, 9.981, 17.984], [9.163, 2.507, 18.022], [5.502, 9.01, 21.657], [7.255, 3.431, 23.46], [5.502, 1.038, 21.463], [5.5, 7.528, 23.036], [0.261, 0.119, 19.748], [7.035, 9.022, 17.994], [2.202, 7.89, 18.306], [3.751, 4.868, 21.928], [2.0, 9.007, 21.654], [7.366, 5.07, 19.844], [9.002, 1.033, 21.464], [9.99, 7.307, 17.444], [7.25, 6.234, 23.4], [5.571, 2.53, 17.603], [2.132, 1.269, 19.405], [0.231, 5.006, 19.723], [7.501, 7.92, 16.455], [3.751, 3.429, 23.461], [8.741, 6.493, 15.916], [3.769, 9.191, 17.981], [5.707, 6.273, 19.401], [3.688, 8.068, 16.254], [5.55, 5.073, 17.901], [0.76, 9.273, 16.208], [0.373, 5.769, 12.442], [1.464, 0.984, 15.908], [2.168, -0.002, 17.853], [0.319, 4.042, 13.886], [7.167, 8.474, 13.701], [7.291, 3.704, 18.115], [9.336, 7.568, 14.338], [5.135, 6.997, 14.345], [5.826, 9.385, 15.144], [10.247, 3.094, 12.169], [4.418, 4.729, 15.652], [8.582, 9.515, 12.179], [3.674, 3.133, 14.275], [1.511, 7.241, 15.778], [0.183, 7.662, 19.756], [5.855, 2.641, 11.978], [9.999, 7.69, 12.278]]}, "run_times": ["melt and quench of 2 cells with the learned potential PET-MAD, 64 runs (164 atoms): 2,868 to 4,470 s each on 4 vCPUs (AMD EPYC, Intel Xeon).", "r²SCAN relaxation in VASP, 128 runs (164 atoms): 917 to 5,126 s each on 16 vCPUs (AMD EPYC, Intel Xeon).", "HSE06 single point in VASP, 4 runs (164 atoms): 1,371 to 2,022 s each on 16 vCPUs (AMD EPYC, Intel Xeon)."]}